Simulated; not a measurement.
{"formula": "SrCa2AuN", "space_group": "P4/mmm", "property": "orbital make-up of the electronic states", "method": {"name": "r²SCAN, with Löwdin's projections of the states", "program": "our DFT code", "known_error": "In our tests on 61 crystals, our DFT code and VASP agreed within 0.05 eV on a centre and 1 point on a share nine times in ten, but another choice of orbitals often changes a share by 10 to 60% of itself, and typically moves a centre by 0.1 eV, or by 0.3 for an early metal's d and 0.7 for a metal's p."}, "notes": ["Our DFT code projects the states on free atoms' orbitals, made orthogonal by Löwdin's method, and our own script averages over energy, so counts and shares are approximate.", "A shell's centre is the mean energy of the middle 80% of its filled states, over all its element's atoms, and its marks are the means around their 10% and 90% points. Its count includes its share of the bonds, so a formally empty shell has one too.", "What a shell has below the lowest energy that is counted, as in the 2s bands of N, O and F, is left out, so its count can be short.", "Energies are from the Fermi level, and states are counted down to −12 eV. A shell may have gaps between its marks, so its centre is a mean and needn't be a level. Weight in a distant band can pull a mark far out, and the centre too.", "Densities of states are of both spins, and are converged to about 5%, except beside narrow peaks and in dips. Those at the Fermi level are averaged over about 0.1 eV, so beside a steep edge they take in its tail.", "The empty d shells of Sr and Ca are projected on for the shares, and not for the counts.", "The d shells of Sr and Ca are wide enough to take in part of the neighbours' states, so their weight at the Fermi level can be too high.", "These states are calculated without spin–orbit coupling, which would split Au 5d."], "caution": "Some of these results are doubtful; see the notes after them.", "values": {"filled_shells": {"Au 5d": {"electrons_per_atom": 9.9, "centre_eV": -4.44, "lower_mark_eV": -4.6, "upper_mark_eV": -4.3}, "N 2p": {"electrons_per_atom": 4.9, "centre_eV": -1.93, "lower_mark_eV": -2.7, "upper_mark_eV": -1.1}}, "states_at_the_fermi_level_per_eV_per_atom": 0.48, "mean_states_per_eV_per_atom_in_ranges_from_the_fermi_level": {"−1.5 to 0 eV": 0.43, "−0.3 to 0 eV": 0.51, "0 to 0.3 eV": 0.57, "0 to 1.5 eV": 0.51}, "shares_at_the_fermi_level_percent": {"Ca 3d": 28, "Sr 4d": 21, "N 2p": 6, "Au 5d": 1, "the rest": 44}, "states_at_the_fermi_level_per_eV_per_atom_of_its_element": {"Sr 4d": 0.51, "Ca 3d": 0.34, "Au 5d": 0.025, "N 2p": 0.15}}, "structure": {"cell": {"a": 4.789, "c": 5.22}, "sites": [["Sr", "1a", 0, 0, 0], ["Ca", "2e", 0, 0.5, 0.5], ["Au", "1c", 0.5, 0.5, 0], ["N", "1b", 0, 0, 0.5]], "relaxed_in": "r²SCAN", "starting_structure": "a calculated one from the Alexandria database"}, "ground_state": {"method": "r²SCAN", "program": "our DFT code", "energy_above_hull_meV_per_atom": 95, "magnetic_order": "none"}, "notes_on_the_results": {"notes": ["Within 1.5 eV of the Fermi level the density of states, per eV and atom and averaged over about 0.1 eV, is highest (0.76) at the lower end of that range. Within 1.5 eV of the Fermi level it is lowest (0.16) at −0.95 eV.", "The rest of the states lies in shells that aren't named, such as most elements' outer s, or in no orbital, as between the atoms. At the Fermi level it is so large that the named shells are a poor description. Most metals' empty p shells aren't projected on, so their neighbours' counts and shares take in part of that weight.", "The remaining notes are on the crystal's structure and ground state.", "Spin–orbit coupling takes the ground state's density of states at the Fermi level from 0.48 to 0.37 per eV per atom."]}, "run_times": {"this_property": ["Our DFT code, r²SCAN single point with density of states, 2 runs (5 atoms, 448 k-points, 2,548-point k-mesh for the density of states): 20 to 34 s each on 4 vCPUs (Intel Xeon).", "Of these, the runs added for the analysis of the shells (methods run: r²SCAN) used 2.3 vCPU-minutes.", "Of these, the runs added for the analysis of the Fermi level (methods run: r²SCAN) used 80 vCPU-seconds.", "A calculation may also rest on runs that weren't added for it."]}}